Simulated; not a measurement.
{"formula": "Hf2CuB2", "space_group": "Cmmm", "property": "relaxed structure and formation energy", "method": {"name": "r²SCAN", "program": "dft", "known_error": "On alloys and other crystals with few anions or none in our tests, it missed measured formation enthalpies by 0.05 eV per atom and volumes by 1.5% on average. Its competing phases and elements may have used any of our builds. Put on one zero, their energies agreed within 0.13 meV per atom in nine of ten, but about one magnetic run in fifty ended in another state."}, "notes": ["A learned potential took the relaxation's first steps, and DFT finished it. No distortion of lower symmetry was looked for, except any that an order of spins or orbitals brings, so the crystal may be unstable against one.", "The values with spin–orbit coupling rest on a further run, with no atom moved. All the others leave it out.", "The hull is built from a list of measured and predicted phases of these elements, in the same method. Most of those were relaxed by a learned potential and then loosely by DFT, which in a few left the potential's cell as it was.", "In our tests the cohesive energies of 22 transition metals missed by 0.4 eV per atom on average, and a compound carries its elements' errors in proportion.", "The states at the Fermi level are averaged over about 0.1 eV.", "The formation energy is relative to hcp Hf, fcc Cu and α-rhombohedral B.", "Our list of phases has no other structure of this formula, so none was compared."], "values": {"formation_energy_eV_per_atom": -0.673, "energy_above_hull_meV_per_atom": 40, "cohesive_energy_eV_per_atom": 6.47, "band_gap_eV": 0.0, "states_at_fermi_level_per_eV_per_atom": 0.35, "unenhanced_sommerfeld_coefficient_mJ_per_K2_per_mol_of_atoms": 0.83, "density_g_per_cm3": 11.6, "volume_Å3_per_atom": 12.66, "magnetic_order": "none", "formation_energy_with_spin_orbit_eV_per_atom": -0.674, "band_gap_with_spin_orbit_eV": 0.0, "states_at_fermi_level_with_spin_orbit_per_eV_per_atom": 0.35, "dimensions_of_bonding": 3, "is_polar": false, "nearest_neighbours_Å": {"B–B": 1.79, "Hf–B": 2.47, "Cu–B": 2.48}, "neighbours": {"Hf": "6 B (2 at 2.47 and 4 at 2.50 Å), 4 Cu at 2.83 Å and 7 Hf at 3.07 to 3.47 Å", "Cu": "2 B at 2.48 Å (180° apart), 8 Hf at 2.83 Å and 2 Cu at 3.13 Å", "B": "2 B at 1.79 Å (122° apart), 6 Hf (2 at 2.47 and 4 at 2.50 Å) and 1 Cu at 2.48 Å"}, "lowest_mixture_of_other_formulas": [{"formula": "HfB2", "space_group": "P6/mmm", "share_of_atoms": 0.6, "formation_energy_eV_per_atom": -1.07, "structure_is_from": "the Materials Project"}, {"formula": "Hf7Cu10", "space_group": "Cmce", "share_of_atoms": 0.262, "formation_energy_eV_per_atom": -0.19, "structure_is_from": "the Materials Project"}, {"formula": "Hf2Cu", "space_group": "I4/mmm", "share_of_atoms": 0.139, "formation_energy_eV_per_atom": -0.153, "structure_is_from": "the Materials Project"}], "energy_above_that_mixture_meV_per_atom": 40}, "structure": {"cell": {"a": 3.135, "b": 11.626, "c": 3.473}, "sites": [["Hf", "4i", 0, 0.1363, 0], ["Cu", "2c", 0.5, 0, 0.5], ["B", "4j", 0, 0.287, 0.5]], "relaxed_in": "r²SCAN", "before_relaxation": {"source": "a calculated one from the Open Quantum Materials Database", "space_group": "Cmmm", "cell": {"a": 3.141, "b": 11.8, "c": 3.454}, "sites": [["Hf", "4i", 0, 0.1365, 0], ["Cu", "2c", 0.5, 0, 0.5], ["B", "4j", 0, 0.2858, 0.5]]}}, "notes_on_the_results": {"notes": ["No lower state came from starting with parallel or opposed spins."]}, "run_times": {"relaxation_and_ground_state": ["The learned potential PET-MAD, first guess at the structure, which DFT may not use (5 atoms): 12 s on 4 vCPUs (Intel Xeon).", "r²SCAN single point, 12 runs: from 7 s (5 atoms, 450 k-points, light settings) to 21 s (10 atoms, 240 k-points, spin-polarised, light settings) on 4 vCPUs (AMD EPYC), summing to 2.5 min.", "r²SCAN single point, 2 runs (10 atoms, spin-polarised, light settings): 12 s (240 k-points) and 13 s (288 k-points) on 16 vCPUs (AMD EPYC).", "r²SCAN relaxation (5 atoms, 576 k-points, 7 steps): 15 s on 4 vCPUs (AMD EPYC).", "r²SCAN relaxation (5 atoms, 1,512 k-points, 6 steps): 14 s on 16 vCPUs (AMD EPYC).", "r²SCAN single point with band energies (5 atoms, 720 k-points, bands at 550 k-points): 22 s on 4 vCPUs (AMD EPYC).", "r²SCAN single point with density of states (5 atoms, 288 k-points, 2,304-point k-mesh for the density of states): 10 s on 4 vCPUs (AMD EPYC).", "r²SCAN+SOC single point with density of states (5 atoms, 288 k-points, 2,304-point k-mesh for the density of states): 14 s on 16 vCPUs (AMD EPYC).", "Together these used 28 vCPU-minutes."]}}